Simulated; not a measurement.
{"material": "amorphous Al₀.₉Hf₀.₁O₁.₁₃N₀.₂₈ on GaN", "family": "amorphous insulators on GaN and silicon carbide", "design": {"channel": "GaN", "host": "Al", "guest": "Hf", "share": 0.1, "nitrogen": 0.2}, "what": "one periodic stack of amorphous Al₀.₉Hf₀.₁O₁.₁₃N₀.₂₈ and GaN(0001), with two interfaces", "formula": "Al49Ga120Hf5H18N137O67", "method": "Quenched from the melt with the learned potential PET-MAD, and partly relaxed in r²SCAN with the channel's inner planes held. The barriers use this stack's line-up, HSE06 edges for the channel, and dielectric-dependent PBE0 edges for the vibrating glass. The channel is two mirrored halves, whose backs are capped with hydrogen and face each other across a gap.", "check_against_measurements": {"summary": "Barriers for holes were compared with 18 photoemission values from three groups, mostly of simple oxides on GaN. A change of insulator within one group's values was 0.63 eV off, against 1.03 eV for predicting no change, but among the metal oxides alone it was hardly better than predicting no change. Barriers for electrons failed the same check (1.6 eV off, no better than no change), and oxynitrides, the interface's own dipole and the other properties are unchecked.", "properties": {"barrier for holes": {"bar": "missed, with an error in a change of 0.63 eV, where 0.5 was allowed and predicting no change gives 1.03", "least_change_taken_as_resolved": "0.65 eV"}}, "failed": {"barrier for electrons": "an error in a change of 1.63 eV, against a bar of 0.50 and 1.60 for predicting no change"}}, "known_limit": "Against 12 measured cases on GaN and SiC, ten of this method's conduction edges were within about 0.8 eV, as often high as low. MgO's was about 3 eV too low, and that of an oxide of Al and Ti 1.5 eV too high. So a change in the barrier for electrons between insulators was no better than predicting none.", "caveats": ["By our own rule, a cell is partly crystallised if its cations' strongest Bragg peak is over half a perfect crystal's. Glassy ones have 0.15 to 0.4 of it, and some lie between.", "The hybrid's gaps of these glasses can miss those of real films by about 2 eV either way. Silica's is 9.9 eV against a measured 8.9 (Afanas'ev and Stesmans, 2000), and MgO's barriers on GaN are 2.3 eV for holes and 0.1 for electrons, against a measured 1.2 and 2.8 (Supardan and colleagues, 2019)."], "against_photoemission": "This very pair wasn't compared. In the check's Al₂O₃ on GaN, the insulator's conduction edge over the channel's valence edge is 0.13 eV above the median of 3 series of measurements (whose values span 0.8 eV), and the barrier for holes is within 0.1 eV of the median of 2 series of measurements (whose values span 0.8 eV). Nitrogen moves the valence edge, and this design may miss by another amount.", "quench_ps": 13.8, "partly_crystallised": false, "strongest_bragg_peak_of_the_cations": 0.157, "barriers_ev": {"electrons": 1.519, "holes": 1.037}, "r2scan_gap_at_one_k_point_ev": 1.261, "largest_force_left_ev_angstrom": 0.109, "structure_from_learned_potential": {"lattice_angstrom": [[9.567, 5.524, 0.0], [-9.567, 5.524, 0.0], [0.0, 0.0, 45.862]], "sites_fractional": [["Ga", 0.9999, 0.497, 0.6137], ["Ga", 0.1664, 0.8393, 0.6131], ["Ga", 0.0033, 0.0081, 0.6106], ["Ga", 0.1716, 0.3389, 0.6079], ["Ga", 0.3411, 0.676, 0.614], ["Ga", 0.3395, 0.1733, 0.61], ["Ga", 0.5062, 0.5075, 0.6097], ["Ga", 0.6743, 0.8377, 0.613], ["Ga", 0.5025, 0.006, 0.6102], ["Ga", 0.6732, 0.3381, 0.6142], ["Ga", 0.8373, 0.6649, 0.6112], ["Ga", 0.8353, 0.1687, 0.6143], ["N", 0.1679, 0.6702, 0.6009], ["N", 0.3323, 0.0014, 0.5973], ["N", 0.1714, 0.1709, 0.5964], ["N", 0.3391, 0.51, 0.5972], ["N", 0.5083, 0.8401, 0.5983], ["N", 0.5064, 0.3401, 0.5973], ["N", 0.6736, 0.6716, 0.598], ["N", 0.8352, 0.0027, 0.5978], ["N", 0.671, 0.1703, 0.5981], ["N", 0.8381, 0.5003, 0.5975], ["N", 0.0006, 0.837, 0.5981], ["N", 0.0019, 0.3352, 0.5974], ["Ga", 0.1665, 0.6666, 0.5565], ["Ga", 0.3327, 0.9996, 0.5548], ["Ga", 0.1671, 0.1667, 0.5543], ["Ga", 0.3345, 0.5021, 0.5548], ["Ga", 0.5014, 0.834, 0.5556], ["Ga", 0.5017, 0.3342, 0.555], ["Ga", 0.6682, 0.668, 0.5551], ["Ga", 0.833, 0.0005, 0.5554], ["Ga", 0.6681, 0.1678, 0.5557], ["Ga", 0.8336, 0.4991, 0.5554], ["Ga", 0.0002, 0.8336, 0.5554], ["Ga", 0.9989, 0.3333, 0.5552], ["N", 0.0, 0.5, 0.5412], ["N", 0.1667, 0.8333, 0.5412], ["N", 0.0, 0.0, 0.5412], ["N", 0.1667, 0.3333, 0.5412], ["N", 0.3333, 0.6667, 0.5412], ["N", 0.3333, 0.1667, 0.5412], ["N", 0.5, 0.5, 0.5412], ["N", 0.6667, 0.8333, 0.5412], ["N", 0.5, 0.0, 0.5412], ["N", 0.6667, 0.3333, 0.5412], ["N", 0.8333, 0.6667, 0.5412], ["N", 0.8333, 0.1667, 0.5412], ["Ga", 0.0, 0.5, 0.4985], ["Ga", 0.1667, 0.8333, 0.4985], ["Ga", 0.0, 0.0, 0.4985], ["Ga", 0.1667, 0.3333, 0.4985], ["Ga", 0.3333, 0.6667, 0.4985], ["Ga", 0.3333, 0.1667, 0.4985], ["Ga", 0.5, 0.5, 0.4985], ["Ga", 0.6667, 0.8333, 0.4985], ["Ga", 0.5, 0.0, 0.4985], ["Ga", 0.6667, 0.3333, 0.4985], ["Ga", 0.8333, 0.6667, 0.4985], ["Ga", 0.8333, 0.1667, 0.4985], ["N", 0.1667, 0.6667, 0.4846], ["N", 0.3333, 1.0, 0.4846], ["N", 0.1667, 0.1667, 0.4846], ["N", 0.3333, 0.5, 0.4846], ["N", 0.5, 0.8333, 0.4846], ["N", 0.5, 0.3333, 0.4846], ["N", 0.6667, 0.6667, 0.4846], ["N", 0.8333, 1.0, 0.4846], ["N", 0.6667, 0.1667, 0.4846], ["N", 0.8333, 0.5, 0.4846], ["N", 0.0, 0.8333, 0.4846], ["N", 1.0, 0.3333, 0.4846], ["Ga", 0.1667, 0.6667, 0.4419], ["Ga", 0.3333, 1.0, 0.4419], ["Ga", 0.1667, 0.1667, 0.4419], ["Ga", 0.3333, 0.5, 0.4419], ["Ga", 0.5, 0.8333, 0.4419], ["Ga", 0.5, 0.3333, 0.4419], ["Ga", 0.6667, 0.6667, 0.4419], ["Ga", 0.8333, 1.0, 0.4419], ["Ga", 0.6667, 0.1667, 0.4419], ["Ga", 0.8333, 0.5, 0.4419], ["Ga", 0.0, 0.8333, 0.4419], ["Ga", 1.0, 0.3333, 0.4419], ["N", 0.0, 0.5, 0.4279], ["N", 0.1667, 0.8333, 0.4279], ["N", 0.0, 0.0, 0.4279], ["N", 0.1667, 0.3333, 0.4279], ["N", 0.3333, 0.6667, 0.4279], ["N", 0.3333, 0.1667, 0.4279], ["N", 0.5, 0.5, 0.4279], ["N", 0.6667, 0.8333, 0.4279], ["N", 0.5, 0.0, 0.4279], ["N", 0.6667, 0.3333, 0.4279], ["N", 0.8333, 0.6667, 0.4279], ["N", 0.8333, 0.1667, 0.4279], ["Ga", 0.0, 0.5, 0.3853], ["Ga", 0.1667, 0.8333, 0.3853], ["Ga", 0.0, 0.0, 0.3853], ["Ga", 0.1667, 0.3333, 0.3853], ["Ga", 0.3333, 0.6667, 0.3853], ["Ga", 0.3333, 0.1667, 0.3853], ["Ga", 0.5, 0.5, 0.3853], ["Ga", 0.6667, 0.8333, 0.3853], ["Ga", 0.5, 0.0, 0.3853], ["Ga", 0.6667, 0.3333, 0.3853], ["Ga", 0.8333, 0.6667, 0.3853], ["Ga", 0.8333, 0.1667, 0.3853], ["N", 0.1667, 0.6667, 0.3713], ["N", 0.3333, 1.0, 0.3713], ["N", 0.1667, 0.1667, 0.3713], ["N", 0.3333, 0.5, 0.3713], ["N", 0.5, 0.8333, 0.3713], ["N", 0.5, 0.3333, 0.3713], ["N", 0.6667, 0.6667, 0.3713], ["N", 0.8333, 1.0, 0.3713], ["N", 0.6667, 0.1667, 0.3713], ["N", 0.8333, 0.5, 0.3713], ["N", 0.0, 0.8333, 0.3713], ["N", 1.0, 0.3333, 0.3713], ["H", 0.3333, 1.0, 0.3491], ["H", 0.1667, 0.1667, 0.3491], ["H", 0.3333, 0.5, 0.3491], ["H", 0.5, 0.8333, 0.3491], ["H", 0.6667, 0.6667, 0.3491], ["H", 0.6667, 0.1667, 0.3491], ["H", 0.8333, 0.5, 0.3491], ["H", 0.0, 0.8333, 0.3491], ["H", 1.0, 0.3333, 0.3491], ["Ga", 0.9883, 0.4976, 0.0005], ["Ga", 0.1646, 0.8272, 0.0007], ["Ga", 0.9995, 0.0016, 0.0006], ["Ga", 0.171, 0.3537, 0.9974], ["Ga", 0.3428, 0.6765, 0.9986], ["Ga", 0.3239, 0.1623, 0.0001], ["Ga", 0.5018, 0.5059, 0.9987], ["Ga", 0.6693, 0.8378, 0.0023], ["Ga", 0.4987, 0.0032, 0.0016], ["Ga", 0.6605, 0.3308, 0.0008], ["Ga", 0.8286, 0.6695, 0.0005], ["Ga", 0.8354, 0.165, 0.0015], ["N", 0.1649, 0.6608, 0.0129], ["N", 0.3293, 0.9978, 0.0146], ["N", 0.1645, 0.1764, 0.0122], ["N", 0.3388, 0.5089, 0.014], ["N", 0.5032, 0.8405, 0.015], ["N", 0.4935, 0.3322, 0.0126], ["N", 0.6645, 0.6694, 0.0149], ["N", 0.8357, 0.0004, 0.0158], ["N", 0.668, 0.1687, 0.014], ["N", 0.8248, 0.4996, 0.0144], ["N", 0.9994, 0.8321, 0.0141], ["N", 0.9978, 0.3371, 0.014], ["Ga", 0.1669, 0.6655, 0.0562], ["Ga", 0.3327, 0.9996, 0.057], ["Ga", 0.1664, 0.1688, 0.0557], ["Ga", 0.334, 0.501, 0.0561], ["Ga", 0.5, 0.8336, 0.0571], ["Ga", 0.4989, 0.3336, 0.0561], ["Ga", 0.6661, 0.6665, 0.057], ["Ga", 0.8339, 0.9999, 0.0575], ["Ga", 0.6672, 0.167, 0.0568], ["Ga", 0.8324, 0.5, 0.0569], ["Ga", 0.9999, 0.8331, 0.0567], ["Ga", 0.0006, 0.3341, 0.0565], ["N", 0.0, 0.5, 0.0706], ["N", 0.1667, 0.8333, 0.0706], ["N", 0.0, 0.0, 0.0706], ["N", 0.1667, 0.3333, 0.0706], ["N", 0.3333, 0.6667, 0.0706], ["N", 0.3333, 0.1667, 0.0706], ["N", 0.5, 0.5, 0.0706], ["N", 0.6667, 0.8333, 0.0706], ["N", 0.5, 0.0, 0.0706], ["N", 0.6667, 0.3333, 0.0706], ["N", 0.8333, 0.6667, 0.0706], ["N", 0.8333, 0.1667, 0.0706], ["Ga", 0.0, 0.5, 0.1133], ["Ga", 0.1667, 0.8333, 0.1133], ["Ga", 0.0, 0.0, 0.1133], ["Ga", 0.1667, 0.3333, 0.1133], ["Ga", 0.3333, 0.6667, 0.1133], ["Ga", 0.3333, 0.1667, 0.1133], ["Ga", 0.5, 0.5, 0.1133], ["Ga", 0.6667, 0.8333, 0.1133], ["Ga", 0.5, 0.0, 0.1133], ["Ga", 0.6667, 0.3333, 0.1133], ["Ga", 0.8333, 0.6667, 0.1133], ["Ga", 0.8333, 0.1667, 0.1133], ["N", 0.1667, 0.6667, 0.1272], ["N", 0.3333, 1.0, 0.1272], ["N", 0.1667, 0.1667, 0.1272], ["N", 0.3333, 0.5, 0.1272], ["N", 0.5, 0.8333, 0.1272], ["N", 0.5, 0.3333, 0.1272], ["N", 0.6667, 0.6667, 0.1272], ["N", 0.8333, 1.0, 0.1272], ["N", 0.6667, 0.1667, 0.1272], ["N", 0.8333, 0.5, 0.1272], ["N", 0.0, 0.8333, 0.1272], ["N", 1.0, 0.3333, 0.1272], ["Ga", 0.1667, 0.6667, 0.1699], ["Ga", 0.3333, 1.0, 0.1699], ["Ga", 0.1667, 0.1667, 0.1699], ["Ga", 0.3333, 0.5, 0.1699], ["Ga", 0.5, 0.8333, 0.1699], ["Ga", 0.5, 0.3333, 0.1699], ["Ga", 0.6667, 0.6667, 0.1699], ["Ga", 0.8333, 1.0, 0.1699], ["Ga", 0.6667, 0.1667, 0.1699], ["Ga", 0.8333, 0.5, 0.1699], ["Ga", 0.0, 0.8333, 0.1699], ["Ga", 1.0, 0.3333, 0.1699], ["N", 0.0, 0.5, 0.1838], ["N", 0.1667, 0.8333, 0.1838], ["N", 0.0, 0.0, 0.1838], ["N", 0.1667, 0.3333, 0.1838], ["N", 0.3333, 0.6667, 0.1838], ["N", 0.3333, 0.1667, 0.1838], ["N", 0.5, 0.5, 0.1838], ["N", 0.6667, 0.8333, 0.1838], ["N", 0.5, 0.0, 0.1838], ["N", 0.6667, 0.3333, 0.1838], ["N", 0.8333, 0.6667, 0.1838], ["N", 0.8333, 0.1667, 0.1838], ["Ga", 0.0, 0.5, 0.2265], ["Ga", 0.1667, 0.8333, 0.2265], ["Ga", 0.0, 0.0, 0.2265], ["Ga", 0.1667, 0.3333, 0.2265], ["Ga", 0.3333, 0.6667, 0.2265], ["Ga", 0.3333, 0.1667, 0.2265], ["Ga", 0.5, 0.5, 0.2265], ["Ga", 0.6667, 0.8333, 0.2265], ["Ga", 0.5, 0.0, 0.2265], ["Ga", 0.6667, 0.3333, 0.2265], ["Ga", 0.8333, 0.6667, 0.2265], ["Ga", 0.8333, 0.1667, 0.2265], ["N", 0.1667, 0.6667, 0.2405], ["N", 0.3333, 1.0, 0.2405], ["N", 0.1667, 0.1667, 0.2405], ["N", 0.3333, 0.5, 0.2405], ["N", 0.5, 0.8333, 0.2405], ["N", 0.5, 0.3333, 0.2405], ["N", 0.6667, 0.6667, 0.2405], ["N", 0.8333, 1.0, 0.2405], ["N", 0.6667, 0.1667, 0.2405], ["N", 0.8333, 0.5, 0.2405], ["N", 0.0, 0.8333, 0.2405], ["N", 1.0, 0.3333, 0.2405], ["H", 0.3333, 1.0, 0.2627], ["H", 0.1667, 0.1667, 0.2627], ["H", 0.3333, 0.5, 0.2627], ["H", 0.5, 0.8333, 0.2627], ["H", 0.6667, 0.6667, 0.2627], ["H", 0.6667, 0.1667, 0.2627], ["H", 0.8333, 0.5, 0.2627], ["H", 0.0, 0.8333, 0.2627], ["H", 1.0, 0.3333, 0.2627], ["N", 0.4034, 0.9063, 0.8094], ["O", 0.8217, 0.2436, 0.8164], ["Al", 0.7843, 0.4881, 0.945], ["O", 0.1831, 0.2902, 0.8863], ["Al", 0.9733, 0.4723, 0.8864], ["Al", 0.9824, 0.7669, 0.6743], ["O", 0.7484, 0.9148, 0.8481], ["O", 0.1907, 0.3522, 0.6489], ["O", 0.9396, 0.2132, 0.7647], ["O", 0.3064, 0.9261, 0.8712], ["Al", 0.3457, 0.3532, 0.6611], ["Al", 0.9436, 0.8703, 0.8916], ["Al", 0.6629, 0.3886, 0.7799], ["O", 0.5967, 0.9359, 0.6922], ["O", 0.7806, 0.6321, 0.9614], ["Al", 0.9033, 0.7324, 0.7842], ["O", 0.0029, 0.9411, 0.7625], ["Al", 0.541, 0.8835, 0.9448], ["Al", 0.1732, 0.5273, 0.8394], ["Al", 0.9221, 0.993, 0.8324], ["N", 0.3704, 0.196, 0.8561], ["Al", 0.1266, 0.7903, 0.881], ["O", 0.872, 0.1498, 0.963], ["Al", 0.8909, 0.8655, 0.7322], ["Al", 0.2006, 0.2044, 0.7173], ["Al", 0.3601, 0.8394, 0.8467], ["O", 0.6604, 0.2459, 0.7585], ["Al", 0.226, 0.5544, 0.7682], ["N", 0.0449, 0.207, 0.7023], ["N", 0.5607, 0.4402, 0.7555], ["N", 0.2576, 0.4337, 0.7479], ["O", 0.5087, 0.1513, 0.7045], ["Al", 0.0065, 0.2489, 0.8864], ["Al", 0.8401, 0.9839, 0.9391], ["O", 0.6518, 0.9614, 0.9142], ["O", 0.3808, 0.3736, 0.8053], ["O", 0.5351, 0.2304, 0.8024], ["O", 0.4686, 0.6592, 0.705], ["Al", 0.1414, 0.9526, 0.9457], ["O", 0.0181, 0.0109, 0.8641], ["O", 0.8084, 0.4186, 0.8687], ["O", 0.5053, 0.5328, 0.9586], ["O", 0.7018, 0.8259, 0.6541], ["Al", 0.3727, 0.5546, 0.9397], ["O", 0.3662, 0.0091, 0.7584], ["O", 0.088, 0.763, 0.7878], ["Al", 0.147, 0.6519, 0.711], ["Al", 0.4666, 0.526, 0.8287], ["Al", 0.7701, 0.2476, 0.8513], ["O", 0.3785, 0.7195, 0.6525], ["Hf", 0.5015, 0.8334, 0.7276], ["Hf", 0.215, 0.1362, 0.8841], ["O", 0.2404, 0.2003, 0.7555], ["Hf", 0.0239, 0.345, 0.7297], ["Al", 0.0076, 0.5686, 0.783], ["Al", 0.2567, 0.9141, 0.7898], ["O", 0.0633, 0.637, 0.904], ["Al", 0.9777, 0.2785, 0.801], ["N", 0.3444, 0.1895, 0.6522], ["Al", 0.5102, 0.1876, 0.6653], ["O", 0.3392, 0.3593, 0.6992], ["O", 0.9536, 0.8814, 0.6964], ["N", 0.1192, 0.9327, 0.9068], ["Al", 0.5891, 0.6682, 0.6745], ["O", 0.9761, 0.1287, 0.9178], ["O", 0.3847, 0.7127, 0.7647], ["O", 0.8071, 0.827, 0.9166], ["O", 0.9736, 0.3621, 0.9139], ["O", 0.5132, 0.0204, 0.9601], ["Al", 0.6939, 0.5497, 0.7283], ["N", 0.8697, 0.163, 0.6539], ["N", 0.1775, 0.4195, 0.9577], ["O", 0.2318, 0.0563, 0.8031], ["O", 0.0045, 0.6456, 0.6938], ["O", 0.818, 0.7023, 0.7491], ["O", 0.1636, 0.4998, 0.6974], ["O", 0.6421, 0.32, 0.9586], ["N", 0.1116, 0.4789, 0.8017], ["O", 0.5445, 0.7071, 0.8097], ["Al", 0.1161, 0.089, 0.7814], ["O", 0.9298, 0.7244, 0.8713], ["O", 0.2731, 0.5858, 0.9087], ["Al", 0.031, 0.3224, 0.6657], ["O", 0.3109, 0.1108, 0.9602], ["O", 0.5994, 0.1038, 0.862], ["O", 0.4721, 0.0194, 0.6507], ["N", 0.0822, 0.5559, 0.747], ["O", 0.9994, 0.9743, 0.9607], ["O", 0.1881, 0.6878, 0.8514], ["O", 0.6917, 0.6422, 0.6985], ["Al", 0.3818, 0.2149, 0.8178], ["Al", 0.4357, 0.8722, 0.6718], ["Al", 0.833, 0.4816, 0.6713], ["O", 0.1458, 0.8702, 0.6545], ["Al", 0.4145, 0.6457, 0.8831], ["O", 0.0263, 0.1403, 0.8094], ["O", 0.0415, 0.4013, 0.8613], ["O", 0.8576, 0.6406, 0.651], ["Al", 0.6694, 0.6499, 0.9313], ["N", 0.6108, 0.9747, 0.7652], ["O", 0.0236, 0.0247, 0.6513], ["Al", 0.346, 0.0108, 0.7198], ["O", 0.2271, 0.0625, 0.7047], ["O", 0.95, 0.507, 0.9594], ["N", 0.3719, 0.7153, 0.9573], ["Hf", 0.1587, 0.616, 0.9409], ["Hf", 0.8574, 0.012, 0.6787], ["O", 0.4858, 0.8174, 0.8678], ["N", 0.6712, 0.3373, 0.6549], ["Al", 0.3809, 0.38, 0.7643], ["Al", 0.3174, 0.5, 0.7111], ["Al", 0.7579, 0.5571, 0.8716], ["Al", 0.4841, 0.1568, 0.9451], ["Al", 0.7807, 0.0844, 0.7468], ["O", 0.4431, 0.1558, 0.9094], ["O", 0.4899, 0.5174, 0.6512], ["O", 0.3401, 0.5453, 0.8497], ["Al", 0.698, 0.7503, 0.8308], ["O", 0.517, 0.6314, 0.9111], ["O", 0.7577, 0.4412, 0.7101], ["O", 0.8094, 0.2176, 0.7193], ["O", 0.8635, 0.8288, 0.8124], ["O", 0.7262, 0.5348, 0.9115], ["Al", 0.6651, 0.9823, 0.8753], ["N", 0.6311, 0.583, 0.8496], ["O", 0.8365, 0.1528, 0.8715], ["Al", 0.5368, 0.0928, 0.779], ["O", 0.6805, 0.865, 0.962], ["N", 0.3244, 0.834, 0.7084], ["O", 0.7977, 0.9564, 0.7264], ["O", 0.155, 0.8071, 0.9598], ["Al", 0.0124, 0.2753, 0.9417], ["Al", 0.4492, 0.1057, 0.8738], ["Al", 0.6779, 0.266, 0.7205], ["O", 0.9746, 0.4507, 0.6544], ["Al", 0.4998, 0.8268, 0.7916], ["Al", 0.1799, 0.0386, 0.666], ["N", 0.8336, 0.5369, 0.7914]]}, "structure_after_r2scan": {"lattice_angstrom": [[9.567, 5.524, 0.0], [-9.567, 5.524, 0.0], [0.0, 0.0, 45.862]], "sites_fractional": [["Ga", 0.9973, 0.4938, 0.6134], ["Ga", 0.1646, 0.8355, 0.6129], ["Ga", 0.0016, 0.0046, 0.6107], ["Ga", 0.17, 0.3364, 0.6079], ["Ga", 0.3386, 0.6729, 0.6135], ["Ga", 0.3372, 0.1695, 0.61], ["Ga", 0.504, 0.5046, 0.6097], ["Ga", 0.6727, 0.8342, 0.6135], ["Ga", 0.5009, 0.0023, 0.6105], ["Ga", 0.6704, 0.3346, 0.6141], ["Ga", 0.8358, 0.6617, 0.6113], ["Ga", 0.8354, 0.1664, 0.6147], ["N", 0.1655, 0.6671, 0.6004], ["N", 0.331, 0.9983, 0.5973], ["N", 0.1694, 0.1681, 0.5964], ["N", 0.3376, 0.5074, 0.5971], ["N", 0.5073, 0.8373, 0.5984], ["N", 0.5038, 0.3371, 0.5972], ["N", 0.6719, 0.6686, 0.5982], ["N", 0.8337, 0.9994, 0.598], ["N", 0.6698, 0.167, 0.5984], ["N", 0.8357, 0.4972, 0.5974], ["N", 0.9992, 0.834, 0.5981], ["N", 0.001, 0.333, 0.5973], ["Ga", 0.1661, 0.6663, 0.5565], ["Ga", 0.3327, 0.9993, 0.555], ["Ga", 0.1669, 0.1665, 0.5544], ["Ga", 0.3342, 0.5019, 0.5548], ["Ga", 0.5016, 0.8341, 0.5557], ["Ga", 0.5014, 0.334, 0.5551], ["Ga", 0.668, 0.6678, 0.5553], ["Ga", 0.8328, 0.0002, 0.5557], ["Ga", 0.668, 0.1673, 0.556], ["Ga", 0.8334, 0.4988, 0.5554], ["Ga", 0.9999, 0.8334, 0.5554], ["Ga", 0.9988, 0.333, 0.5552], ["N", 0.0, 0.5, 0.5412], ["N", 0.1667, 0.8333, 0.5412], ["N", 0.0, 0.0, 0.5412], ["N", 0.1667, 0.3333, 0.5412], ["N", 0.3333, 0.6667, 0.5412], ["N", 0.3333, 0.1667, 0.5412], ["N", 0.5, 0.5, 0.5412], ["N", 0.6667, 0.8333, 0.5412], ["N", 0.5, 0.0, 0.5412], ["N", 0.6667, 0.3333, 0.5412], ["N", 0.8333, 0.6667, 0.5412], ["N", 0.8333, 0.1667, 0.5412], ["Ga", 0.0, 0.5, 0.4985], ["Ga", 0.1667, 0.8333, 0.4985], ["Ga", 0.0, 0.0, 0.4985], ["Ga", 0.1667, 0.3333, 0.4985], ["Ga", 0.3333, 0.6667, 0.4985], ["Ga", 0.3333, 0.1667, 0.4985], ["Ga", 0.5, 0.5, 0.4985], ["Ga", 0.6667, 0.8333, 0.4985], ["Ga", 0.5, 0.0, 0.4985], ["Ga", 0.6667, 0.3333, 0.4985], ["Ga", 0.8333, 0.6667, 0.4985], ["Ga", 0.8333, 0.1667, 0.4985], ["N", 0.1667, 0.6667, 0.4846], ["N", 0.3333, 1.0, 0.4846], ["N", 0.1667, 0.1667, 0.4846], ["N", 0.3333, 0.5, 0.4846], ["N", 0.5, 0.8333, 0.4846], ["N", 0.5, 0.3333, 0.4846], ["N", 0.6667, 0.6667, 0.4846], ["N", 0.8333, 1.0, 0.4846], ["N", 0.6667, 0.1667, 0.4846], ["N", 0.8333, 0.5, 0.4846], ["N", 0.0, 0.8333, 0.4846], ["N", 1.0, 0.3333, 0.4846], ["Ga", 0.1667, 0.6667, 0.4419], ["Ga", 0.3333, 1.0, 0.4419], ["Ga", 0.1667, 0.1667, 0.4419], ["Ga", 0.3333, 0.5, 0.4419], ["Ga", 0.5, 0.8333, 0.4419], ["Ga", 0.5, 0.3333, 0.4419], ["Ga", 0.6667, 0.6667, 0.4419], ["Ga", 0.8333, 1.0, 0.4419], ["Ga", 0.6667, 0.1667, 0.4419], ["Ga", 0.8333, 0.5, 0.4419], ["Ga", 0.0, 0.8333, 0.4419], ["Ga", 1.0, 0.3333, 0.4419], ["N", 0.0, 0.5, 0.4279], ["N", 0.1667, 0.8333, 0.4279], ["N", 0.0, 0.0, 0.4279], ["N", 0.1667, 0.3333, 0.4279], ["N", 0.3333, 0.6667, 0.4279], ["N", 0.3333, 0.1667, 0.4279], ["N", 0.5, 0.5, 0.4279], ["N", 0.6667, 0.8333, 0.4279], ["N", 0.5, 0.0, 0.4279], ["N", 0.6667, 0.3333, 0.4279], ["N", 0.8333, 0.6667, 0.4279], ["N", 0.8333, 0.1667, 0.4279], ["Ga", 0.0, 0.5, 0.3853], ["Ga", 0.1667, 0.8333, 0.3853], ["Ga", 0.0, 0.0, 0.3853], ["Ga", 0.1667, 0.3333, 0.3853], ["Ga", 0.3333, 0.6667, 0.3853], ["Ga", 0.3333, 0.1667, 0.3853], ["Ga", 0.5, 0.5, 0.3853], ["Ga", 0.6667, 0.8333, 0.3853], ["Ga", 0.5, 0.0, 0.3853], ["Ga", 0.6667, 0.3333, 0.3853], ["Ga", 0.8333, 0.6667, 0.3853], ["Ga", 0.8333, 0.1667, 0.3853], ["N", 0.1667, 0.6667, 0.3713], ["N", 0.3333, 1.0, 0.3713], ["N", 0.1667, 0.1667, 0.3713], ["N", 0.3333, 0.5, 0.3713], ["N", 0.5, 0.8333, 0.3713], ["N", 0.5, 0.3333, 0.3713], ["N", 0.6667, 0.6667, 0.3713], ["N", 0.8333, 1.0, 0.3713], ["N", 0.6667, 0.1667, 0.3713], ["N", 0.8333, 0.5, 0.3713], ["N", 0.0, 0.8333, 0.3713], ["N", 1.0, 0.3333, 0.3713], ["H", 0.3333, 1.0, 0.3491], ["H", 0.1667, 0.1667, 0.3491], ["H", 0.3333, 0.5, 0.3491], ["H", 0.5, 0.8333, 0.3491], ["H", 0.6667, 0.6667, 0.3491], ["H", 0.6667, 0.1667, 0.3491], ["H", 0.8333, 0.5, 0.3491], ["H", 0.0, 0.8333, 0.3491], ["H", 1.0, 0.3333, 0.3491], ["Ga", 0.9873, 0.4947, 0.0005], ["Ga", 0.1645, 0.8244, 0.0004], ["Ga", 0.9988, 0.9985, 0.0001], ["Ga", 0.1709, 0.3508, 0.9973], ["Ga", 0.3427, 0.6741, 0.9984], ["Ga", 0.3232, 0.1593, 1.0], ["Ga", 0.5013, 0.503, 0.9988], ["Ga", 0.6691, 0.8353, 0.0024], ["Ga", 0.4987, 0.0005, 0.0014], ["Ga", 0.6598, 0.3281, 0.0007], ["Ga", 0.8281, 0.6669, 0.0003], ["Ga", 0.8351, 0.1623, 0.0012], ["N", 0.1643, 0.6582, 0.0129], ["N", 0.3295, 0.9955, 0.0145], ["N", 0.1641, 0.1733, 0.0122], ["N", 0.3386, 0.5065, 0.0139], ["N", 0.5029, 0.8382, 0.0149], ["N", 0.4929, 0.3294, 0.0126], ["N", 0.6644, 0.6669, 0.0148], ["N", 0.8358, 0.9983, 0.0157], ["N", 0.6678, 0.1665, 0.0139], ["N", 0.8241, 0.4971, 0.0143], ["N", 0.9993, 0.8296, 0.014], ["N", 0.9974, 0.3346, 0.0139], ["Ga", 0.1668, 0.6652, 0.0561], ["Ga", 0.3328, 0.9994, 0.0569], ["Ga", 0.1662, 0.1684, 0.0557], ["Ga", 0.334, 0.5008, 0.056], ["Ga", 0.4999, 0.8335, 0.0571], ["Ga", 0.4987, 0.3333, 0.0561], ["Ga", 0.6661, 0.6663, 0.0569], ["Ga", 0.834, 0.9998, 0.0574], ["Ga", 0.6673, 0.1668, 0.0567], ["Ga", 0.8323, 0.4999, 0.0568], ["Ga", 0.9998, 0.8328, 0.0565], ["Ga", 0.0005, 0.3338, 0.0563], ["N", 0.0, 0.5, 0.0706], ["N", 0.1667, 0.8333, 0.0706], ["N", 0.0, 0.0, 0.0706], ["N", 0.1667, 0.3333, 0.0706], ["N", 0.3333, 0.6667, 0.0706], ["N", 0.3333, 0.1667, 0.0706], ["N", 0.5, 0.5, 0.0706], ["N", 0.6667, 0.8333, 0.0706], ["N", 0.5, 0.0, 0.0706], ["N", 0.6667, 0.3333, 0.0706], ["N", 0.8333, 0.6667, 0.0706], ["N", 0.8333, 0.1667, 0.0706], ["Ga", 0.0, 0.5, 0.1133], ["Ga", 0.1667, 0.8333, 0.1133], ["Ga", 0.0, 0.0, 0.1133], ["Ga", 0.1667, 0.3333, 0.1133], ["Ga", 0.3333, 0.6667, 0.1133], ["Ga", 0.3333, 0.1667, 0.1133], ["Ga", 0.5, 0.5, 0.1133], ["Ga", 0.6667, 0.8333, 0.1133], ["Ga", 0.5, 0.0, 0.1133], ["Ga", 0.6667, 0.3333, 0.1133], ["Ga", 0.8333, 0.6667, 0.1133], ["Ga", 0.8333, 0.1667, 0.1133], ["N", 0.1667, 0.6667, 0.1272], ["N", 0.3333, 1.0, 0.1272], ["N", 0.1667, 0.1667, 0.1272], ["N", 0.3333, 0.5, 0.1272], ["N", 0.5, 0.8333, 0.1272], ["N", 0.5, 0.3333, 0.1272], ["N", 0.6667, 0.6667, 0.1272], ["N", 0.8333, 1.0, 0.1272], ["N", 0.6667, 0.1667, 0.1272], ["N", 0.8333, 0.5, 0.1272], ["N", 0.0, 0.8333, 0.1272], ["N", 1.0, 0.3333, 0.1272], ["Ga", 0.1667, 0.6667, 0.1699], ["Ga", 0.3333, 1.0, 0.1699], ["Ga", 0.1667, 0.1667, 0.1699], ["Ga", 0.3333, 0.5, 0.1699], ["Ga", 0.5, 0.8333, 0.1699], ["Ga", 0.5, 0.3333, 0.1699], ["Ga", 0.6667, 0.6667, 0.1699], ["Ga", 0.8333, 1.0, 0.1699], ["Ga", 0.6667, 0.1667, 0.1699], ["Ga", 0.8333, 0.5, 0.1699], ["Ga", 0.0, 0.8333, 0.1699], ["Ga", 1.0, 0.3333, 0.1699], ["N", 0.0, 0.5, 0.1838], ["N", 0.1667, 0.8333, 0.1838], ["N", 0.0, 0.0, 0.1838], ["N", 0.1667, 0.3333, 0.1838], ["N", 0.3333, 0.6667, 0.1838], ["N", 0.3333, 0.1667, 0.1838], ["N", 0.5, 0.5, 0.1838], ["N", 0.6667, 0.8333, 0.1838], ["N", 0.5, 0.0, 0.1838], ["N", 0.6667, 0.3333, 0.1838], ["N", 0.8333, 0.6667, 0.1838], ["N", 0.8333, 0.1667, 0.1838], ["Ga", 0.0, 0.5, 0.2265], ["Ga", 0.1667, 0.8333, 0.2265], ["Ga", 0.0, 0.0, 0.2265], ["Ga", 0.1667, 0.3333, 0.2265], ["Ga", 0.3333, 0.6667, 0.2265], ["Ga", 0.3333, 0.1667, 0.2265], ["Ga", 0.5, 0.5, 0.2265], ["Ga", 0.6667, 0.8333, 0.2265], ["Ga", 0.5, 0.0, 0.2265], ["Ga", 0.6667, 0.3333, 0.2265], ["Ga", 0.8333, 0.6667, 0.2265], ["Ga", 0.8333, 0.1667, 0.2265], ["N", 0.1667, 0.6667, 0.2405], ["N", 0.3333, 1.0, 0.2405], ["N", 0.1667, 0.1667, 0.2405], ["N", 0.3333, 0.5, 0.2405], ["N", 0.5, 0.8333, 0.2405], ["N", 0.5, 0.3333, 0.2405], ["N", 0.6667, 0.6667, 0.2405], ["N", 0.8333, 1.0, 0.2405], ["N", 0.6667, 0.1667, 0.2405], ["N", 0.8333, 0.5, 0.2405], ["N", 0.0, 0.8333, 0.2405], ["N", 1.0, 0.3333, 0.2405], ["H", 0.3333, 1.0, 0.2627], ["H", 0.1667, 0.1667, 0.2627], ["H", 0.3333, 0.5, 0.2627], ["H", 0.5, 0.8333, 0.2627], ["H", 0.6667, 0.6667, 0.2627], ["H", 0.6667, 0.1667, 0.2627], ["H", 0.8333, 0.5, 0.2627], ["H", 0.0, 0.8333, 0.2627], ["H", 1.0, 0.3333, 0.2627], ["N", 0.4, 0.8945, 0.8096], ["O", 0.8146, 0.2282, 0.8165], ["Al", 0.7824, 0.4815, 0.9452], ["O", 0.1792, 0.2806, 0.8848], ["Al", 0.9712, 0.4645, 0.8862], ["Al", 0.9797, 0.7582, 0.6746], ["O", 0.7443, 0.9013, 0.8485], ["O", 0.1906, 0.3487, 0.6486], ["O", 0.9319, 0.1985, 0.7652], ["O", 0.305, 0.915, 0.8717], ["Al", 0.3434, 0.3465, 0.6613], ["Al", 0.9409, 0.8596, 0.8919], ["Al", 0.6553, 0.3728, 0.7802], ["O", 0.5862, 0.9248, 0.6931], ["O", 0.7793, 0.6258, 0.9613], ["Al", 0.8969, 0.7169, 0.7843], ["O", 0.9995, 0.927, 0.7625], ["Al", 0.5393, 0.8771, 0.9449], ["Al", 0.1694, 0.516, 0.8393], ["Al", 0.9178, 0.9786, 0.8328], ["N", 0.3657, 0.1851, 0.8565], ["Al", 0.1247, 0.7818, 0.8813], ["O", 0.8671, 0.1439, 0.9626], ["Al", 0.8861, 0.8534, 0.7325], ["Al", 0.1967, 0.1933, 0.7179], ["Al", 0.3578, 0.8285, 0.8471], ["O", 0.6528, 0.2289, 0.759], ["Al", 0.2189, 0.5383, 0.7685], ["N", 0.0425, 0.1965, 0.7023], ["N", 0.554, 0.4236, 0.7552], ["N", 0.2524, 0.42, 0.7479], ["O", 0.5022, 0.1397, 0.7048], ["Al", 0.0036, 0.2403, 0.8862], ["Al", 0.8319, 0.9768, 0.938], ["O", 0.6555, 0.9546, 0.9146], ["O", 0.3748, 0.36, 0.8056], ["O", 0.5273, 0.2157, 0.8026], ["O", 0.4593, 0.647, 0.7046], ["Al", 0.1383, 0.9453, 0.9457], ["O", 0.0153, 0.9991, 0.8642], ["O", 0.8053, 0.4082, 0.8688], ["O", 0.504, 0.5266, 0.9587], ["O", 0.6977, 0.8192, 0.6545], ["Al", 0.3711, 0.5471, 0.9397], ["O", 0.3594, 0.9945, 0.7589], ["O", 0.0821, 0.7473, 0.7877], ["Al", 0.1377, 0.6375, 0.7114], ["Al", 0.4618, 0.5116, 0.8291], ["Al", 0.7668, 0.2369, 0.8516], ["O", 0.3708, 0.7139, 0.6519], ["Hf", 0.4913, 0.8197, 0.728], ["Hf", 0.2117, 0.1268, 0.8846], ["O", 0.2354, 0.1864, 0.7559], ["Hf", 0.014, 0.3289, 0.7304], ["Al", 0.0003, 0.5524, 0.7833], ["Al", 0.2504, 0.8986, 0.7902], ["O", 0.0632, 0.6289, 0.904], ["Al", 0.9712, 0.263, 0.8017], ["N", 0.3412, 0.1823, 0.6521], ["Al", 0.5066, 0.1803, 0.6657], ["O", 0.3337, 0.3477, 0.6993], ["O", 0.9496, 0.8708, 0.6966], ["N", 0.1163, 0.9214, 0.9068], ["Al", 0.5858, 0.6603, 0.675], ["O", 0.9737, 0.1216, 0.9176], ["O", 0.3751, 0.6985, 0.7651], ["O", 0.8038, 0.8179, 0.9165], ["O", 0.9734, 0.3552, 0.9138], ["O", 0.5114, 0.0145, 0.9599], ["Al", 0.6879, 0.5364, 0.7287], ["N", 0.8743, 0.161, 0.6541], ["N", 0.1763, 0.4113, 0.9573], ["O", 0.2256, 0.0408, 0.8036], ["O", 0.9965, 0.6333, 0.694], ["O", 0.8109, 0.69, 0.7493], ["O", 0.1533, 0.4836, 0.697], ["O", 0.6393, 0.314, 0.9586], ["N", 0.1047, 0.4628, 0.8017], ["O", 0.5397, 0.6929, 0.8098], ["Al", 0.1111, 0.0738, 0.7817], ["O", 0.9269, 0.7135, 0.8716], ["O", 0.2713, 0.5764, 0.9086], ["Al", 0.0339, 0.3241, 0.6663], ["O", 0.3088, 0.1053, 0.9601], ["O", 0.5963, 0.0935, 0.8625], ["O", 0.4686, 0.0123, 0.6509], ["N", 0.0747, 0.5389, 0.747], ["O", 0.9982, 0.9694, 0.9604], ["O", 0.1856, 0.6773, 0.8512], ["O", 0.6846, 0.6283, 0.6987], ["Al", 0.3748, 0.2006, 0.8182], ["Al", 0.4273, 0.863, 0.6723], ["Al", 0.8277, 0.4738, 0.6717], ["O", 0.1428, 0.8624, 0.6543], ["Al", 0.4116, 0.6347, 0.8831], ["O", 0.0205, 0.1251, 0.8095], ["O", 0.0364, 0.3911, 0.8611], ["O", 0.8554, 0.6345, 0.6508], ["Al", 0.6671, 0.6413, 0.9314], ["N", 0.6034, 0.9584, 0.7654], ["O", 0.0214, 0.0169, 0.6513], ["Al", 0.3395, 0.9993, 0.7204], ["O", 0.2231, 0.0522, 0.7048], ["O", 0.9481, 0.4997, 0.9593], ["N", 0.3708, 0.7086, 0.9569], ["Hf", 0.1568, 0.6066, 0.9406], ["Hf", 0.8605, 0.0101, 0.6795], ["O", 0.4837, 0.8076, 0.8683], ["N", 0.6663, 0.3311, 0.6547], ["Al", 0.3757, 0.3663, 0.7646], ["Al", 0.3098, 0.4867, 0.7113], ["Al", 0.7542, 0.5464, 0.8718], ["Al", 0.4819, 0.1507, 0.9453], ["Al", 0.7729, 0.0693, 0.7473], ["O", 0.4411, 0.1463, 0.9096], ["O", 0.4865, 0.5114, 0.6511], ["O", 0.3363, 0.5345, 0.8497], ["Al", 0.6931, 0.7365, 0.8311], ["O", 0.5146, 0.6206, 0.911], ["O", 0.751, 0.4274, 0.7103], ["O", 0.8019, 0.2026, 0.7196], ["O", 0.8581, 0.8147, 0.8125], ["O", 0.7238, 0.5257, 0.9117], ["Al", 0.6637, 0.9723, 0.8755], ["N", 0.6266, 0.5686, 0.8493], ["O", 0.8338, 0.142, 0.8715], ["Al", 0.5298, 0.0764, 0.7799], ["O", 0.678, 0.8587, 0.9621], ["N", 0.3145, 0.821, 0.7084], ["O", 0.7948, 0.9456, 0.7266], ["O", 0.1538, 0.8007, 0.9598], ["Al", 0.0097, 0.2674, 0.9417], ["Al", 0.4456, 0.0951, 0.8743], ["Al", 0.6707, 0.2526, 0.7212], ["O", 0.9707, 0.4457, 0.6537], ["Al", 0.4932, 0.8114, 0.7918], ["Al", 0.1774, 0.0306, 0.6662], ["N", 0.8269, 0.5215, 0.7907]]}, "definitions": "The barrier for holes is the channel's valence edge less the insulator's, and that for electrons is the insulator's conduction edge less the channel's. By our own rule, the glass's valence edge passes over one filled level for every 20 anions, which in oxides usually puts it 0.2 to 0.7 eV under the highest, and with nitrogen can put it further. Its conduction edge passes over up to as many empty levels that are spread over fewer than ten atoms.", "run_times": ["r²SCAN and HSE06 on the channel's crystal (4 atoms): 11 s on 16 vCPUs (Intel Xeon).", "melt, quench and vibrations of the glass with PET-MAD, 6 runs (123 atoms): 1,410 to 1,506 s each on 4 vCPUs (Intel Xeon).", "r²SCAN relaxation of the glass in the DFT code, 6 runs (123 atoms): 145 to 904 s each on 16 vCPUs (AMD EPYC, Intel Xeon).", "levels of the glass in the DFT code, once with HSE06 and twice with dielectric-dependent PBE0, 6 runs (123 atoms): 229 to 490 s each on 16 vCPUs (AMD EPYC, Intel Xeon).", "melt and quench of the insulator on the channel with PET-MAD, 10 runs (306 atoms): 625 to 2,075 s each on 16 vCPUs (AMD EPYC, Intel Xeon).", "r²SCAN relaxation of the stack in the DFT code, 10 runs (396 atoms): 451 to 1,004 s each on 16 vCPUs (Intel Xeon)."]}